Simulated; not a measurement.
{"formula": "Y5Ni2Al", "space_group": "I4/mcm", "property": "electric field gradients and quadrupole couplings", "method": {"name": "r²SCAN", "program": "our DFT code", "known_error": "In our tests on 74 crystals, none a known magnet or with a U, 83 quadrupole couplings lay typically 10% from the measured ones, but small ones can be far off, and in four salts with nearly degenerate d orbitals Fe's Mössbauer splittings were mostly 1.6 to 3 times too large."}, "notes": ["The gradients are for atoms at rest. Vzz is the tensor's principal value of largest size. A coupling is the size of eQVzz/h, for the isotope's tabulated quadrupole moment Q (Stone, IAEA, INDC(NDS)-0833, 2021). A site's number counts its element's sites in the structure's order.", "The gradient at Ni is less sure than the known error says. In our repeats of gradients over 0.3 × 10²¹ V/m² that passed our other checks, our DFT code's and VASP's sizes differed by over a quarter at 17 of 48 sites of Ni and 12 of 44 of Ir, against 4% of all others.", "The gradients are those of the magnetic state, whose order, uneven filling of the orbitals or slight distortion can give a site a gradient or an asymmetry that the structure's symmetry forbids. Where it makes a site's atoms differ, the largest is given. An NQR line leaves out the hyperfine field of that order, which would split it."], "caution": "Some of these results are doubtful; see the notes after them.", "structure": {"cell": {"a": 7.652, "c": 13.205}, "sites": [["Y", "4c", 0, 0, 0], ["Y", "16l", 0.1612, 0.6612, 0.138], ["Ni", "8h", 0.3757, 0.8757, 0], ["Al", "4a", 0, 0, 0.25]], "relaxed_in": "r²SCAN", "starting_structure": "a calculated one from the Alexandria database"}, "values": {"sites": {"Y1": {"Vzz_1e21_V_per_m2": -0.74, "asymmetry": 0.0}, "Y2": {"Vzz_1e21_V_per_m2": null}, "Ni": {"Vzz_1e21_V_per_m2": -4.25, "asymmetry": 0.03, "isotope": "61Ni", "quadrupole_coupling_size_MHz": 16.7, "highest_NQR_line_MHz": 8.33}, "Al": {"Vzz_1e21_V_per_m2": -0.97, "asymmetry": 0.0, "Vzz_axis": "along c (towards a neighbouring Y)", "isotope": "27Al", "quadrupole_coupling_size_MHz": 3.44, "highest_NQR_line_MHz": 1.03}}}, "ground_state": {"method": "r²SCAN", "program": "our DFT code", "energy_above_hull_meV_per_atom": 33, "magnetic_order": "ferromagnetic"}, "notes_on_the_results": {"notes": ["In 10²¹ V/m², Vzz comes out as +1.38 (asymmetry 0.72) at Y2. That isn't given as a value, since it changes much with the k-points.", "At Al, a coarser mesh of k-points changes the gradient by 9%.", "By Löwdin's projections, Al's p orbital along the axis of Vzz holds 0.96 electrons, and the two across it 0.91 each on average. These counts move charge from anions to cations, so they compare only between sites with like neighbours, and to about 0.03 electron. In our tests an imbalance of under 0.2 electron followed the gradient poorly.", "At Y1 and Ni, a coarser mesh of k-points may change the gradient by up to a quarter, or by 0.04 × 10²¹ V/m² where it is small.", "The remaining notes are on the crystal's structure and ground state.", "DFT often gives a metal weak moments that the real one lacks, so this one's may not be real."]}, "run_times": {"this_property": ["Our DFT code, r²SCAN single point with electric field gradients, 2 runs (16 atoms, spin-polarised): 2.0 min (245 k-points) and 2.6 min (600 k-points) on 16 vCPUs (Intel Xeon).", "Our DFT code, r²SCAN single point (16 atoms, 245 k-points, spin-polarised): 2.5 min on 16 vCPUs (Intel Xeon).", "Together these used 1.9 vCPU-hours."]}}